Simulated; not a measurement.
{"formula": "In5Bi3", "space_group": "I4/mcm", "property": "orbital make-up of the electronic states", "method": {"name": "r²SCAN+rVV10, with Löwdin's projections of the states", "program": "our DFT code", "known_error": "In our tests on 61 crystals, our DFT code and VASP agreed within 0.05 eV on a centre and 1 point on a share nine times in ten, but another choice of orbitals often changes a share by 10 to 60% of itself, and typically moves a centre by 0.1 eV, or by 0.3 for an early metal's d and 0.7 for a metal's p."}, "notes": ["Our DFT code projects the states on free atoms' orbitals, made orthogonal by Löwdin's method, and our own script averages over energy, so counts and shares are approximate.", "A shell's centre is the mean energy of the middle 80% of its filled states, over all its element's atoms, and its marks are the means around their 10% and 90% points. Its count includes its share of the bonds, so a formally empty shell has one too.", "Energies are from the Fermi level, and states are counted down to −17 eV. A shell may have gaps between its marks, so its centre is a mean and needn't be a level. Weight in a distant band can pull a mark far out, and the centre too.", "Densities of states are of both spins, and are converged to about 5%, except beside narrow peaks and in dips. Those at the Fermi level are averaged over about 0.1 eV, so beside a steep edge they take in its tail.", "The rest of the states lies in shells that aren't named, such as most elements' outer s, or in no orbital, as between the atoms.", "These states are calculated without spin–orbit coupling, which would split Bi 6p and In 5p."], "values": {"filled_shells": {"In 5s": {"electrons_per_atom": 1.4, "centre_eV": -4.53, "lower_mark_eV": -7.7, "upper_mark_eV": -1.0}, "In 5p": {"electrons_per_atom": 1.6, "centre_eV": null, "lower_mark_eV": null, "upper_mark_eV": -0.7}, "Bi 6s": {"electrons_per_atom": 1.7, "centre_eV": -10.6, "lower_mark_eV": -11.9, "upper_mark_eV": -4.8}, "Bi 6p": {"electrons_per_atom": 3.2, "centre_eV": -2.59, "lower_mark_eV": -6.2, "upper_mark_eV": -0.4}}, "states_at_the_fermi_level_per_eV_per_atom": 0.49, "mean_states_per_eV_per_atom_in_ranges_from_the_fermi_level": {"−1.5 to 0 eV": 0.56, "−0.3 to 0 eV": 0.51, "0 to 0.3 eV": 0.44, "0 to 1.5 eV": 0.43}, "shares_at_the_fermi_level_percent": {"Bi 6p": 52, "In 5p": 26, "In 5s": 18, "Bi 6s": 2, "the rest": 2}, "states_at_the_fermi_level_per_eV_per_atom_of_its_element": {"In 5s": 0.14, "In 5p": 0.2, "Bi 6s": 0.024, "Bi 6p": 0.67}}, "structure": {"cell": {"a": 8.425, "c": 12.701}, "sites": [["In", "4c", 0, 0, 0], ["In", "16l", 0.1449, 0.6449, 0.1662], ["Bi", "4a", 0, 0, 0.25], ["Bi", "8h", 0.3455, 0.8455, 0]], "relaxed_in": "r²SCAN+rVV10", "starting_structure": "a calculated one from the Materials Project"}, "ground_state": {"method": "r²SCAN+rVV10", "program": "our DFT code", "energy_above_hull_meV_per_atom": 54, "magnetic_order": "none"}, "notes_on_the_results": {"notes": ["Part of In 5p lies far down, among the s bands, which pull its lower mark down to −11.0 eV, and can pull its centre too, which comes out at −3.82 eV, so neither is given as a value.", "Within 1.5 eV of the Fermi level the density of states, per eV and atom and averaged over about 0.1 eV, is highest (0.64) at −0.75 eV. Within 1.5 eV of the Fermi level it is lowest (0.31) at +0.30 eV."]}, "run_times": {"this_property": ["Our DFT code, r²SCAN+rVV10 single point with density of states (16 atoms, 6×6×6 k-mesh, 11×11×11 k-mesh for the density of states): 49 s on 16 vCPUs (AMD EPYC)."]}}